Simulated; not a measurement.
{"formula": "Sr6Co4O13", "space_group": "C2/m", "property": "magnetic ground state among collinear orders", "method": {"name": "r²SCAN+U (U = 2.3 eV on Co)", "program": "dft", "known_error": "On oxides and halides with a U in our tests, it told rightly whether a magnet has a net moment or is an antiferromagnet in 158 of 184, missed measured ordered moments by 0.3 μB on average, and gave an order to 10 of 11 that really have none. Its competing phases and elements may have used any of our builds. Put on one zero, their energies agreed within 0.13 meV per atom in nine of ten, but about one magnetic run in fifty ended in another state."}, "notes": ["The moments are spins alone, and a site's is that within a sphere whose radius is about 0.4 of its atom's shortest bond.", "A label such as Co2 counts that element's sites, in the structure's order.", "In our tests on oxides, the gap in r²SCAN with a U missed measured ones by 0.5 eV on average, and was about as often too wide as too narrow.", "With a U, an order of the d orbitals can distort a crystal far more than it really does."], "caution": "Some of these results are doubtful; see the notes after them.", "structure": {"cell": {"a": 19.788, "b": 5.513, "c": 5.505, "beta": 90.24}, "sites": [["Sr", "2a", 0, 0, 0], ["Sr", "2d", 0, 0.5, 0.5], ["Sr", "4i", 0.1798, 0, 0.9985], ["Sr", "4i", 0.3227, 0, 0.4998], ["Co", "4i", 0.1061, 0, 0.5001], ["Co", "4i", 0.4054, 0, 0.0017], ["O", "2b", 0, 0.5, 0], ["O", "4i", 0.1998, 0, 0.4994], ["O", "4i", 0.311, 0, 0.0011], ["O", "8j", 0.0887, 0.2343, 0.7352], ["O", "8j", 0.0907, 0.2346, 0.2628]], "relaxed_in": "r²SCAN+U (U = 2.3 eV on Co)", "starting_structure": "a calculated one from the Materials Project"}, "values": {"magnetic_order": "antiferromagnetic", "kind_of_order_is_decided_in_this_method": false, "net_moment_μB_per_formula_unit": 0.0, "site_moments_μB": {"Co2": [2.82, -2.82], "Co1": [2.26, -2.26], "O3": [0.22, -0.22], "O2": [0.33, -0.33], "O5": [0.04, -0.04], "O4": [0.03, -0.03]}, "list_of_orders": [{"order": "the ground state's order (spins opposed in all of the Co–Co pairs at 3.76 Å, half at 3.91 Å, none at 4.19 Å and all at 6.32 Å)", "energy_meV_per_magnetic_atom": -35}, {"order": "spins opposed in all of the Co–Co pairs at 3.76 Å, half at 3.91 Å, all at 4.19 Å and all at 6.32 Å", "energy_meV_per_magnetic_atom": -35}, {"order": "spins opposed in all of the Co–Co pairs at 3.76 Å, half at 3.91 Å, none at 4.19 Å and none at 6.32 Å", "energy_meV_per_magnetic_atom": -34}, {"order": "spins opposed in all of the Co–Co pairs at 3.76 Å, half at 3.91 Å, none at 4.19 Å and half at 6.32 Å", "energy_meV_per_magnetic_atom": -34}, {"order": "parallel spins", "energy_meV_per_magnetic_atom": 0}, {"order": "spins opposed in all of the Co–Co pairs at 3.76 Å, all at 3.91 Å, all at 4.19 Å and all at 6.32 Å", "energy_meV_per_magnetic_atom": 22}]}, "ground_state": {"method": "r²SCAN+U", "program": "dft", "energy_above_hull_meV_per_atom": 19}, "notes_on_the_results": {"notes": ["By their coarse meshes of k-points, the list's energies can be several meV off.", "The crystal's structure is within 0.1 Å of space group Cmmm.", "The crystal's relaxation began in space group Cmmm with 23 atoms in the primitive cell, and didn't keep that symmetry.", "Spins are opposed in all of the Co2–Co2 pairs at 3.74 Å and in half of the Co1–Co2 pairs at 3.90 Å. The pairs that O bridges at over 140° are Co–O–Co at 3.74 Å (180°), all opposed; and Co–O–Co at 3.90 Å (166 to 168°), half opposed.", "This is the lowest state found from 27 collinear starts. The list's distances and energies, per Co, are from rougher runs with fewer k-points, on the structure relaxed from parallel spins. With the two compared states relaxed and with the full k-points, this state lies 40 meV per Co below parallel spins. The list leaves out further states, from −34 up.", "The electrons with a U may settle in several states, and this is the lowest that a search found in this cell. The orbitals with a U have less symmetry than the starting structure, and the atoms were free to follow."]}}